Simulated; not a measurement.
{"property": "XPS core-level shifts at a defect", "host": "wurtzite AlN", "formula": "AlN", "space_group": "P6_3mc", "defect": "Ge on a site of Al next to Ge on a site of Al", "symbol": "Ge_Al–Ge_Al(0)", "charge": 0, "series": ["Core-level shifts of Ge in wurtzite AlN", "Core-level shifts of the host's atoms around a guest on a site of Al next to Ge on a site of Al in wurtzite AlN"], "method": "Every value is calculated by DFT, and not measured, in the plane-wave PAW program VASP 6.6.1. The cell has 160 sites, on a lattice from r²SCAN in our DFT code, with one mean-value k-point, a cutoff of 410 eV, a finer grid for the density than usual and the PAW files Al_GW, Ge_d_GW and N. The start is the lowest state of this charge in an earlier search of many sites, shapes and spins, in r²SCAN and HSE06. Its relaxation is in the meta-GGA r²SCAN, as a closed shell. That state's bonds, charges and core levels are used to choose at most three atoms, within 5.5 Å of the defect. On that structure, r²SCAN, the screened hybrid HSE06 and the GGA PBEsol give each one's binding energy as the difference of two total energies (ΔSCF), without and with a whole core hole. Its electron leaves the cell, the valence electrons relax, and the atoms and the other core electrons are held. The hole has no spin, and there is no spin–orbit coupling. Such an energy holds a constant of the PAW file, so only its shift is given, from a reference in the same supercell. Our own code aligns each cell with the perfect one by its far atoms' core levels, and takes out the potential of a charged defect's images, as Kumagai and Oba's point charges (Phys. Rev. B 89, 195205) in the crystal's calculated static permittivity. Bader charges are from critic2, with the smooth valence density summed in the whole density's basins, so they can differ from all-electron ones. The warm-ups start from neutral atoms' density, which in a charged cell draws a harmless warning from VASP's mixer (BRMIX).", "definitions": "A positive shift is to a higher binding energy. It's that between two peaks of one sample, with one Fermi level, in the limit of few defects. A defect that moves the Fermi level also moves all the peaks together, which isn't counted. A charged defect's own potential is counted, with no screening by free carriers or by a nearby defect of the other sign. The initial-state part is from the Kohn–Sham core level in the ground state, and the screening part is the rest, which is negative where the electrons screen the hole better than at the reference. The final state is the one that an SCF with a closed shell reached, and there are no satellites, widths or intensities. Few atoms lie beside a dilute defect, so a shift doesn't show that its peak could be seen. A small v is a vacancy.", "lab_check": "This method missed its lab check, whose mark was a mean miss of 25%. On 36 shifts of a host's atom with one or two known bonds changed, r²SCAN's mean miss was 0.63 eV, or 56% of the measured shifts' mean size (59% in HSE06 and 52% in PBEsol). Of the 34 that were measured at 0.3 eV or more, it gave 33 the right sign and 1 almost no shift, but it gave the smaller shift of Si–H in silicon the wrong sign. All are lines of O, C, Si, Ge or As, so no metal's line was checked, and none was measured at a lone defect in a bulk crystal. They are of the same bond at a surface, at an interface or in a film, where its strain, screening and charge differ. Our shift was too large in 13 of the 14 where our defect was charged (mostly O–H), and too small in 15 of the 22 where it was neutral. On 6 shifts between two forms of a guest, mostly in heavily doped or implanted samples, r²SCAN's mean miss was 2.55 eV (89%), with every sign right. Most of that miss is from two shifts in SiO₂ between forms of opposite charge, which it made about 2.5 times too large.", "known_error": "In our tests in r²SCAN, a cell about twice as large moved 35 shifts at 16 charged defects by a mean 0.02 eV (1.5% of their mean size) and at most 0.08, and 12 shifts at 6 neutral ones by a mean 0.04 eV (6%) and at most 0.15, at a deep defect in silicon. A cutoff of 600 eV with harder PAW files for the light elements moved 20 shifts by a mean 0.01 eV (0.7%). Like atoms' core levels in the perfect cells differ by up to 0.04 eV, and mostly by under 0.01, so a shift of under 0.1 eV means little. Searching 61 defects again, with three times the random moves, found a lower state at 7 of their 183 stable charges (4%).", "lines": [{"line": "Ge 2p", "atom": "Ge1", "which": "the defect's own Ge", "neighbours_in_r²SCAN": "3 N at 2.00 to 2.01 Å", "Bader_charge_in_r²SCAN_e": 1.01, "against": "the line of Ge_Al(+1) in the same crystal", "shift_eV": {"r²SCAN": -2.2, "HSE06": -2.18, "PBEsol": -2.07}, "agreement_between_methods": "The three methods agree on the sign. They span 0.13 eV, or 6% of their mean size.", "parts_in_r²SCAN_eV": {"initial_state": -1.99, "screening": -0.21}, "alignment_and_images_included_in_r²SCAN_eV": -0.4, "reference_sites_in_r²SCAN": [{"neighbours": "4 N at 1.87 to 1.88 Å", "Bader_charge_e": 2.03}]}, {"line": "Ge 2p", "atom": "Ge2", "which": "the defect's own Ge", "neighbours_in_r²SCAN": "4 N at 1.81 to 1.89 Å", "Bader_charge_in_r²SCAN_e": 2.01, "against": "the line of Ge_Al(+1) in the same crystal", "shift_eV": {"r²SCAN": -0.79, "HSE06": -0.79, "PBEsol": -0.75}, "agreement_between_methods": "The three methods agree on the sign. They span 0.04 eV, or 5% of their mean size.", "parts_in_r²SCAN_eV": {"initial_state": -0.72, "screening": -0.07}, "alignment_and_images_included_in_r²SCAN_eV": -0.4, "reference_sites_in_r²SCAN": [{"neighbours": "4 N at 1.87 to 1.88 Å", "Bader_charge_e": 2.03}]}, {"line": "N 1s", "atom": "N3", "which": "the N whose bonds the defect changes most, or one of several such, which is on or near a site of its own, 1.8 Å from the nearest part of the defect", "neighbours_in_r²SCAN": "1 Ge at 1.81 Å and 3 Al at 1.85 to 2.00 Å", "Bader_charge_in_r²SCAN_e": -2.11, "against": "the line of N in the perfect crystal", "shift_eV": {"r²SCAN": -0.74, "HSE06": -0.75, "PBEsol": -0.64}, "agreement_between_methods": "The three methods agree on the sign. They span 0.11 eV, or 15% of their mean size.", "parts_in_r²SCAN_eV": {"initial_state": -0.49, "screening": -0.25}, "alignment_and_images_included_in_r²SCAN_eV": 0.01, "reference_sites_in_r²SCAN": [{"neighbours": "4 Al at 1.89 to 1.90 Å", "Bader_charge_e": -2.41}]}], "structure_in_r²SCAN": {"shape": "One Ge lies on a 4-fold site of Al, with 3 N at 2.00 to 2.01 Å. One Ge lies on a 4-fold site of Al, with 4 N at 1.81 to 1.89 Å. Those two atoms are 3.15 Å apart. Of the host's other atoms, these have drawn together: Al–N from 3.08 to 2.00 Å.", "largest_force_eV_per_Å": 0.02, "triplet_above_the_closed_shell_at_this_structure_and_k_point_eV": 2.37, "nearest_and_most_shifted_atoms": {"columns": "atom, x, y and z (Å from the defect's middle), Bader charge (e), and initial-state shift (eV; Al 2p, Ge 2p and N 1s) from its own site in the perfect crystal, or for one of the defect's own atoms from its reference", "rows": ["Ge1 0.004 -0.917 -1.279 +1.01 -1.99", "Ge2 -0.004 0.917 1.280 +2.01 -0.72", "N3 -0.006 -0.881 1.468 -2.11 -0.49", "N4 1.521 1.771 0.554 -2.15 +1.04", "N5 -1.529 1.773 0.557 -2.15 +1.04", "N6 -0.004 1.048 3.168 -2.16 +0.29", "N7 1.602 -1.832 -2.059 -2.20 +0.09", "N8 -1.601 -1.828 -2.050 -2.20 +0.11", "N9 -0.004 0.941 -2.056 -2.20 +0.15", "Al10 -0.004 -0.924 3.470 +2.43 -0.04", "Al11 1.590 1.839 3.695 +2.41 -0.04", "Al12 -1.597 1.839 3.696 +2.41 -0.04", "Al13 1.548 -3.581 -1.357 +2.41 +0.03", "Al14 -1.550 -3.579 -1.351 +2.41 +0.03", "Al15 3.090 -0.913 -1.356 +2.41 +0.06", "Al16 1.534 1.775 -1.385 +2.41 +0.20", "Al17 -1.559 3.606 1.151 +2.41 +0.27", "Al18 -3.118 0.871 1.157 +2.41 +0.27", "N19 1.657 -1.869 3.170 -2.40 -0.52", "N20 -1.665 -1.870 3.174 -2.40 -0.52"]}, "references": {"Ge_Al(+1)": "One Ge lies on a 4-fold site of Al, with 4 N at 1.87 to 1.88 Å."}, "primitive_cell_Å": ["3.1071 0.0000 0.0000", "-1.5536 2.6908 0.0000", "0.0000 0.0000 4.9789"], "supercell_matrix": [[-4, 0, 0], [1, -2, 2], [2, 5, 0]], "nearest_image_Å": 12.4}, "run_times": ["r²SCAN relaxation in VASP, with core levels and a triplet's single point, 2 runs (160 atoms): 377 to 536 s each on 16 vCPUs (AMD EPYC).", "r²SCAN relaxation of the perfect cell in VASP, with core levels (160 atoms): 212 s on 16 vCPUs (AMD EPYC).", "r²SCAN single point in VASP, and its Bader charges in critic2, 3 runs (160 atoms): 374 to 461 s each on 16 vCPUs (AMD EPYC, Intel Xeon).", "r²SCAN single points without a core hole and with each, in VASP, from a semilocal warm-up, 3 runs (160 atoms): 349 to 700 s each on 16 vCPUs (AMD EPYC, Intel Xeon).", "HSE06 single point without a core hole, in VASP, from a semilocal warm-up, 3 runs (160 atoms): 705 to 864 s each on 16 vCPUs (AMD EPYC).", "HSE06 single point with a core hole, in VASP, from a semilocal warm-up, 5 runs (160 atoms): 332 to 909 s each on 16 vCPUs (AMD EPYC, Intel Xeon).", "PBEsol single points without a core hole and with each, in VASP, from a semilocal warm-up, 3 runs (160 atoms): 110 to 305 s each on 16 vCPUs (AMD EPYC).", "PBEsol single point without a core hole, in VASP, from a semilocal warm-up (160 atoms): 184 s on 16 vCPUs (AMD EPYC)."]}